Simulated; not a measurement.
{"material": "amorphous Al₀.₆La₀.₄O₁.₅ on Ge", "family": "amorphous insulators on silicon, germanium and other cubic channels", "design": {"channel": "Ge", "host": "Al", "guest": "La", "share": 0.4, "nitrogen": 0}, "what": "one cell of amorphous Al₀.₆La₀.₄O₁.₅", "formula": "Al25La17O63", "method": "Quenched from the melt with the learned potential PET-MAD, which also gave the vibrations, and relaxed with its cell in r²SCAN (our DFT code). The gap with vibrations is from one snapshot, so its difference from the gap at rest is noisy. A gap is at Γ. It passes over one filled level for every 20 anions, and up to as many empty ones that are spread over fewer than ten atoms. The optical permittivity is from r²SCAN in VASP.", "check_against_measurements": {"summary": "This method failed its check, against internal photoemission from one group on 12 channels and photoemission from seven groups on silicon. Between channels, a change in the insulator's conduction edge over the channel's valence edge was 0.68 eV off (root mean square), where 0.5 was allowed and predicting no change gives 0.70. A change of insulator was 0.69 eV off for electrons, against 0.64, and 0.87 for holes, against 0.92. Without silica, both were about twice as far off as predicting no change. Against internal photoemission, the conduction edges of insulators other than silica lay 0.5 eV too low on silicon, on average, and 0.5 eV too high on germanium. Barriers for holes were 0.7 eV too high on average, and Al₂O₃'s and HfO₂'s on silicon 0.9 to 2.3 eV too high. Nine of the alloy channels weren't compared, SiGe among them. The channel's gap, which the barrier for electrons subtracts, is unchecked, as are the density, the permittivity and the bonds.", "properties": {}}, "caveats": ["By our own rule, a cell is partly crystallised if its cations' strongest Bragg peak is over half a perfect crystal's. Glassy ones have 0.15 to 0.4 of it, and some lie between.", "The hybrid's gaps of these glasses can miss those of real films by about 2 eV either way. Silica's is 9.9 eV against a measured 8.9 (Afanas'ev and Stesmans, 2000)."], "quench_ps": 14.4, "partly_crystallised": false, "density_g_cm3": 4.39, "optical_permittivity_zz": 3.21, "gap_ev": {"r2scan": 4.397, "hse06": 5.468, "dielectric_dependent_pbe0": 6.781, "dielectric_dependent_pbe0_with_vibrations": 6.621}, "cations": {"Al": {"anions_around": 4.08, "median_bond_angstrom": 1.766}, "La": {"anions_around": 7.0, "median_bond_angstrom": 2.534}}, "largest_force_left_ev_angstrom": 0.031, "structure_from_learned_potential": {"lattice_angstrom": [[11.56, 0.0, 0.0], [0.0, 11.56, 0.0], [0.0, 0.0, 11.56]], "sites_fractional": [["O", 0.1496, 0.8862, 0.4452], ["Al", 0.4314, 0.9138, 0.7795], ["Al", 0.1418, 0.2111, 0.0835], ["La", 0.4921, 0.6151, 0.9232], ["Al", 0.0237, 0.9693, 0.4721], ["Al", 0.6881, 0.3457, 0.4546], ["O", 0.8065, 0.1423, 0.2023], ["O", 0.4074, 0.2588, 0.1798], ["O", 0.1473, 0.7809, 0.08], ["O", 0.8663, 0.2118, 0.6412], ["O", 0.9294, 0.5167, 0.0245], ["O", 0.7704, 0.9405, 0.9406], ["La", 0.8855, 0.543, 0.4669], ["La", 0.3391, 0.9621, 0.4555], ["O", 0.9303, 0.338, 0.1648], ["La", 0.976, 0.9613, 0.9714], ["Al", 0.9395, 0.6096, 0.9045], ["La", 0.2849, 0.3554, 0.8548], ["Al", 0.9347, 0.0802, 0.6845], ["Al", 0.6155, 0.4397, 0.6751], ["O", 0.1208, 0.3462, 0.0098], ["O", 0.3369, 0.9572, 0.8953], ["O", 0.6195, 0.3005, 0.096], ["O", 0.3074, 0.7167, 0.2739], ["O", 0.1658, 0.2368, 0.2329], ["Al", 0.7178, 0.2068, 0.6592], ["Al", 0.2853, 0.7905, 0.1424], ["O", 0.6816, 0.0996, 0.7543], ["O", 0.0741, 0.6191, 0.8431], ["La", 0.2006, 0.0726, 0.7706], ["O", 0.0105, 0.1341, 0.0796], ["O", 0.3869, 0.7338, 0.0378], ["La", 0.3993, 0.6179, 0.6207], ["O", 0.5024, 0.0681, 0.0594], ["O", 0.7065, 0.4579, 0.5537], ["Al", 0.4824, 0.3676, 0.1019], ["O", 0.3349, 0.1634, 0.4101], ["Al", 0.7615, 0.7866, 0.9391], ["La", 0.4255, 0.2225, 0.5953], ["O", 0.9573, 0.8436, 0.5274], ["O", 0.2308, 0.2632, 0.6533], ["O", 0.685, 0.3279, 0.7528], ["O", 0.8126, 0.2441, 0.9612], ["La", 0.552, 0.8691, 0.1034], ["Al", 0.7103, 0.9515, 0.7933], ["O", 0.0625, 0.3789, 0.4641], ["O", 0.8366, 0.553, 0.8081], ["O", 0.2271, 0.5041, 0.5753], ["O", 0.5856, 0.356, 0.3457], ["Al", 0.8801, 0.2119, 0.0894], ["La", 0.5899, 0.1905, 0.9105], ["O", 0.6057, 0.5787, 0.7379], ["O", 0.997, 0.1279, 0.8156], ["O", 0.9384, 0.0359, 0.367], ["La", 0.904, 0.3347, 0.8141], ["Al", 0.0889, 0.7626, 0.519], ["O", 0.9218, 0.8988, 0.1655], ["Al", 0.3515, 0.0336, 0.0291], ["Al", 0.8455, 0.9982, 0.2476], ["O", 0.4536, 0.5742, 0.4106], ["O", 0.049, 0.6584, 0.4149], ["O", 0.815, 0.3596, 0.3727], ["Al", 0.6242, 0.8977, 0.3746], ["O", 0.9017, 0.742, 0.9717], ["O", 0.6996, 0.9522, 0.2511], ["O", 0.1064, 0.9129, 0.8332], ["O", 0.4727, 0.4114, 0.6388], ["O", 0.1553, 0.7056, 0.6415], ["O", 0.408, 0.7612, 0.7749], ["O", 0.5647, 0.9386, 0.8388], ["Al", 0.3046, 0.2537, 0.2936], ["La", 0.2068, 0.5426, 0.3615], ["Al", 0.1468, 0.3736, 0.5912], ["La", 0.7453, 0.4517, 0.1857], ["O", 0.0509, 0.0618, 0.5876], ["O", 0.2458, 0.1406, 0.0], ["O", 0.6503, 0.7159, 0.0121], ["O", 0.416, 0.212, 0.8032], ["O", 0.3697, 0.9971, 0.6601], ["O", 0.5081, 0.4954, 0.1803], ["O", 0.4436, 0.4114, 0.9626], ["O", 0.4014, 0.7769, 0.493], ["O", 0.5485, 0.7878, 0.2951], ["Al", 0.7448, 0.6441, 0.7284], ["Al", 0.4349, 0.7145, 0.3591], ["Al", 0.4727, 0.4547, 0.3234], ["La", 0.9809, 0.7078, 0.1849], ["O", 0.7307, 0.7827, 0.7892], ["O", 0.3383, 0.9346, 0.1467], ["O", 0.2883, 0.5526, 0.7969], ["O", 0.8372, 0.9554, 0.6909], ["O", 0.0942, 0.5263, 0.1992], ["O", 0.07, 0.4285, 0.7133], ["Al", 0.1487, 0.5666, 0.7148], ["Al", 0.8177, 0.8378, 0.5845], ["O", 0.811, 0.6834, 0.5995], ["O", 0.3357, 0.3921, 0.3462], ["Al", 0.0329, 0.4348, 0.0983], ["La", 0.9801, 0.2401, 0.3479], ["La", 0.219, 0.7608, 0.8792], ["La", 0.581, 0.151, 0.2478], ["O", 0.8319, 0.594, 0.2816], ["O", 0.5226, 0.0112, 0.3828], ["O", 0.7078, 0.8739, 0.4927], ["O", 0.642, 0.2233, 0.5309]]}, "structure_after_r2scan": {"lattice_angstrom": [[11.509, -0.136, -0.121], [-0.136, 12.028, 0.378], [-0.121, 0.378, 11.064]], "sites_fractional": [["O", 0.1416, 0.8885, 0.4517], ["Al", 0.4352, 0.9174, 0.7711], ["Al", 0.1466, 0.1991, 0.0921], ["La", 0.4759, 0.6147, 0.9446], ["Al", 0.019, 0.9629, 0.4903], ["Al", 0.6719, 0.3484, 0.4472], ["O", 0.809, 0.1386, 0.2169], ["O", 0.3923, 0.2624, 0.1669], ["O", 0.1416, 0.8078, 0.0704], ["O", 0.868, 0.2197, 0.624], ["O", 0.9405, 0.4756, 0.0021], ["O", 0.7817, 0.9214, 0.9361], ["La", 0.876, 0.5373, 0.458], ["La", 0.3379, 0.9575, 0.4449], ["O", 0.9535, 0.3256, 0.1816], ["La", 0.9901, 0.9644, 0.9771], ["Al", 0.9415, 0.5948, 0.9012], ["La", 0.2946, 0.3542, 0.8509], ["Al", 0.9331, 0.0915, 0.6818], ["Al", 0.6094, 0.4433, 0.6742], ["O", 0.1417, 0.3372, 0.0203], ["O", 0.3508, 0.9608, 0.8948], ["O", 0.6175, 0.3111, 0.1161], ["O", 0.2902, 0.7265, 0.2771], ["O", 0.1625, 0.2105, 0.2505], ["Al", 0.7218, 0.2172, 0.6638], ["Al", 0.2819, 0.8056, 0.1387], ["O", 0.7031, 0.1228, 0.7863], ["O", 0.077, 0.6217, 0.8439], ["La", 0.2073, 0.0809, 0.7663], ["O", 0.0096, 0.1322, 0.0757], ["O", 0.3786, 0.744, 0.0392], ["La", 0.4042, 0.6267, 0.6265], ["O", 0.5078, 0.077, 0.0587], ["O", 0.6922, 0.4582, 0.5412], ["Al", 0.4799, 0.3712, 0.1058], ["O", 0.3697, 0.1583, 0.3972], ["Al", 0.768, 0.7757, 0.9218], ["La", 0.422, 0.2346, 0.5871], ["O", 0.9624, 0.8395, 0.5657], ["O", 0.225, 0.2675, 0.6473], ["O", 0.6899, 0.3346, 0.7499], ["O", 0.8097, 0.2679, 0.9859], ["La", 0.5642, 0.8763, 0.0837], ["Al", 0.719, 0.9781, 0.7954], ["O", 0.0482, 0.3893, 0.4714], ["O", 0.8425, 0.5401, 0.7956], ["O", 0.2258, 0.5076, 0.5834], ["O", 0.5503, 0.3557, 0.3553], ["Al", 0.8899, 0.2094, 0.1059], ["La", 0.5907, 0.222, 0.9218], ["O", 0.6061, 0.5767, 0.7336], ["O", 0.997, 0.1336, 0.8172], ["O", 0.9281, 0.0253, 0.3813], ["La", 0.9113, 0.3351, 0.8239], ["Al", 0.0842, 0.7614, 0.5241], ["O", 0.9204, 0.8999, 0.1735], ["Al", 0.3573, 0.0371, 0.0279], ["Al", 0.842, 0.994, 0.2535], ["O", 0.43, 0.5764, 0.4033], ["O", 0.0418, 0.6667, 0.4137], ["O", 0.7988, 0.3529, 0.3636], ["Al", 0.6235, 0.8844, 0.3718], ["O", 0.8946, 0.7096, 0.9786], ["O", 0.6961, 0.9474, 0.2421], ["O", 0.107, 0.9226, 0.8216], ["O", 0.4637, 0.4134, 0.6472], ["O", 0.1695, 0.7013, 0.6419], ["O", 0.4038, 0.7707, 0.7715], ["O", 0.5781, 0.9315, 0.8142], ["Al", 0.3018, 0.2534, 0.2937], ["La", 0.1999, 0.5472, 0.3632], ["Al", 0.1423, 0.382, 0.598], ["La", 0.7765, 0.4358, 0.1557], ["O", 0.0481, 0.0744, 0.5812], ["O", 0.2388, 0.1268, 0.0], ["O", 0.6426, 0.7203, 0.9917], ["O", 0.4131, 0.2089, 0.8052], ["O", 0.3661, 0.0032, 0.65], ["O", 0.472, 0.4999, 0.1683], ["O", 0.4655, 0.4039, 0.9495], ["O", 0.4117, 0.7794, 0.4877], ["O", 0.5479, 0.7826, 0.2833], ["Al", 0.7493, 0.6309, 0.7138], ["Al", 0.4282, 0.7172, 0.3508], ["Al", 0.4503, 0.4592, 0.3232], ["La", 0.9841, 0.7172, 0.1905], ["O", 0.7643, 0.7688, 0.7619], ["O", 0.3456, 0.9386, 0.1534], ["O", 0.2961, 0.5557, 0.8127], ["O", 0.8315, 0.9745, 0.6854], ["O", 0.0983, 0.5319, 0.186], ["O", 0.0835, 0.4261, 0.7352], ["Al", 0.157, 0.5654, 0.7249], ["Al", 0.8133, 0.8269, 0.6054], ["O", 0.8098, 0.6713, 0.5755], ["O", 0.315, 0.3864, 0.3511], ["Al", 0.0519, 0.4234, 0.1005], ["La", 0.9633, 0.2283, 0.3872], ["La", 0.2139, 0.7708, 0.8654], ["La", 0.5645, 0.1477, 0.2643], ["O", 0.8395, 0.5838, 0.2586], ["O", 0.525, 0.9926, 0.3823], ["O", 0.7107, 0.8648, 0.496], ["O", 0.6351, 0.2239, 0.534]]}, "run_times": ["r²SCAN and HSE06 on the channel's crystal in our DFT code (8 atoms): 44 s on 16 vCPUs (Intel Xeon).", "melt, quench and vibrations of the glass with PET-MAD, 6 runs (105 atoms): 1,071 to 1,302 s each on 4 vCPUs (Intel Xeon).", "r²SCAN relaxation of the glass in our DFT code, 6 runs (105 atoms): 210 to 512 s each on 16 vCPUs (AMD EPYC, Intel Xeon).", "levels of the glass in our DFT code, once with HSE06 and twice with dielectric-dependent PBE0, 6 runs (105 atoms): 208 to 375 s each on 16 vCPUs (AMD EPYC).", "melt and quench of the insulator on the channel with PET-MAD, 10 runs (234 atoms): 540 to 1,169 s each on 16 vCPUs (AMD EPYC, Intel Xeon).", "r²SCAN relaxation of the stack in our DFT code, 10 runs (234 atoms): 263 to 617 s each on 16 vCPUs (AMD EPYC, Intel Xeon)."]}